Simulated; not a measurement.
{"formula": "Sr6I7Br5", "space_group": "Amm2", "property": "electric field gradients and quadrupole couplings", "method": {"name": "r²SCAN+rVV10", "program": "dft", "known_error": "In our tests on 74 crystals, 83 quadrupole couplings of various elements lay typically 10% from the measured ones, and within 25% four times in five, though small ones can be far off."}, "notes": ["The gradients are for atoms at rest. Vzz is the tensor's principal value of largest size. A coupling is the size of eQVzz/h, for the isotope's tabulated quadrupole moment Q (Stone, IAEA, INDC(NDS)-0833, 2021). A site's number counts its element's sites in the structure's order.", "Spin–orbit coupling is left out, which can move the gradients at and beside I. In our tests it moved some heavy elements' by next to nothing, and Bi's in Bi₂Se₃ by over half.", "The remaining notes are on the crystal's structure and ground state.", "The gap of a halide in r²SCAN+rVV10 is typically 25 to 35% too narrow, by our tests.", "With spin–orbit coupling a gap in r²SCAN+rVV10 is usually too narrow, so it needn't be nearer the real one than the gap without."], "structure": {"cell": {"a": 14.365, "b": 10.93, "c": 10.015}, "sites": [["Sr", "2a", 0, 0, 0], ["Sr", "2b", 0.5, 0, 0.485], ["Sr", "4c", 0.174, 0, 0.4722], ["Sr", "4c", 0.3337, 0, 0.9787], ["I", "2a", 0, 0, 0.6822], ["I", "4e", 0.5, 0.2019, 0.9739], ["I", "8f", 0.1681, 0.2016, 0.9963], ["Br", "2a", 0, 0, 0.2969], ["Br", "4c", 0.3334, 0, 0.6746], ["Br", "4c", 0.3397, 0, 0.2837]], "relaxed_in": "r²SCAN+rVV10", "starting_structure": "a calculated one from the Alexandria database"}, "values": {"sites": {"Sr1": {"Vzz_1e21_V_per_m2": -2.52, "asymmetry": 0.23, "isotope": "87Sr", "quadrupole_coupling_size_MHz": 18.6, "highest_NQR_line_MHz": 3.09}, "Sr2": {"Vzz_1e21_V_per_m2": -2.4, "asymmetry": 0.04, "isotope": "87Sr", "quadrupole_coupling_size_MHz": 17.7, "highest_NQR_line_MHz": 2.94}, "Sr3": {"Vzz_1e21_V_per_m2": -2.85, "asymmetry": 0.16, "isotope": "87Sr", "quadrupole_coupling_size_MHz": 21.0, "highest_NQR_line_MHz": 3.49}, "Sr4": {"Vzz_1e21_V_per_m2": -0.64, "asymmetry": 0.55, "isotope": "87Sr", "quadrupole_coupling_size_MHz": 4.76, "highest_NQR_line_MHz": 0.773}, "I1": {"Vzz_1e21_V_per_m2": -13.2, "asymmetry": 0.01, "isotope": "127I", "quadrupole_coupling_size_MHz": 219, "highest_NQR_line_MHz": 65.8}, "I2": {"Vzz_1e21_V_per_m2": -13.4, "asymmetry": 0.75, "isotope": "127I", "quadrupole_coupling_size_MHz": 222, "highest_NQR_line_MHz": 61.3}, "I3": {"Vzz_1e21_V_per_m2": -13.1, "asymmetry": 0.78, "isotope": "127I", "quadrupole_coupling_size_MHz": 219, "highest_NQR_line_MHz": 60.0}, "Br1": {"Vzz_1e21_V_per_m2": -8.01, "asymmetry": 0.36, "Vzz_axis": "along b", "isotope": "79Br", "quadrupole_coupling_size_MHz": 59.8, "highest_NQR_line_MHz": 30.6}, "Br2": {"Vzz_1e21_V_per_m2": -8.9, "asymmetry": 0.29, "Vzz_axis": "along b", "isotope": "79Br", "quadrupole_coupling_size_MHz": 66.4, "highest_NQR_line_MHz": 33.7}, "Br3": {"Vzz_1e21_V_per_m2": -8.76, "asymmetry": 0.28, "Vzz_axis": "along b", "isotope": "79Br", "quadrupole_coupling_size_MHz": 65.4, "highest_NQR_line_MHz": 33.1}}}, "ground_state": {"method": "r²SCAN+rVV10", "program": "dft", "energy_above_hull_meV_per_atom": 77, "magnetic_order": "none"}, "notes_on_the_results": {"notes": ["By Löwdin's projections, Br1's p orbital along the axis of Vzz holds 1.87 electrons, and the two across it 1.80 each on average; Br2's p orbital along the axis of Vzz holds 1.87 electrons, and the two across it 1.80 each on average; Br3's p orbital along the axis of Vzz holds 1.87 electrons, and the two across it 1.80 each on average. These counts move charge from anions to cations, so they compare only between sites with like neighbours, and to about 0.03 electron. In our tests an imbalance of under 0.2 electron followed the gradient poorly."]}, "run_times": {"this_property": ["r²SCAN+rVV10 single point with electric field gradients (18 atoms, 48 k-points): 25 s on 16 vCPUs (Intel Xeon).", "r²SCAN+rVV10 single point (18 atoms, 48 k-points): 40 s on 16 vCPUs (Intel Xeon).", "Together these used 17 vCPU-minutes."]}}